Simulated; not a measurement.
{"material": "amorphous Hf₀.₈Ti₀.₂O₂ on monolayer MoS₂", "family": "amorphous insulators on monolayer channels", "design": {"channel": "MoS2", "host": "Hf", "guest": "Ti", "share": 0.2, "nitrogen": 0}, "what": "one periodic stack of amorphous Hf₀.₈Ti₀.₂O₂ and monolayer MoS₂, with two interfaces", "formula": "Hf28Mo12Ti7H8O74S24", "method": "A stack is periodic, with one perfect trigonal prismatic sheet of 12 formula units between the two faces of a film of the insulator. The film was melted and quenched alone by the learned potential PET-MAD, with every mass set to 25 u, and four hydrogens on each face, which extra anions balance (two H₂O in an oxide). Restraints kept it within 21 Å, the anions apart, and each hydrogen on an anion near its face. That potential, with D3's dispersion, laid the sheet on the film and set the stack's height. Then r²SCAN+rVV10 relaxed its atoms for up to about eight steps at Γ, and r²SCAN at one other k-point lined up the sheet and the film's middle by the potentials at their atoms. The insulator's edges are medians over 6 cells of the glass alone, which PET-MAD quenched and r²SCAN relaxed. They are from PBE0 with 1/ε∞ of exact exchange, in one snapshot of PET-MAD's zero-point and 300 K vibrations. The sheet is cut from the 2H crystal, as r²SCAN+rVV10 relaxes that. Its edges are the free sheet's in HSE06, each moved as spin–orbit coupling moves r²SCAN's. The code is our DFT code, but for the crystal, the spin–orbit shifts and the glass's ε∞, which are VASP's.", "check_against_measurements": {"summary": "This method failed its check, against 20 barriers for holes by photoemission on MoS₂ and WS₂ of one or more layers. A change of insulator was 1.31 eV off (root mean square), where 0.5 was allowed and predicting no change gives 1.28. The values were 1.0 eV off, and the worst, one each of TiO₂ and ZnO, 2.5 eV. Three changes of channel on silica were 0.95 eV off, against 0.57. Six conduction edges by internal photoemission were from 0.4 eV too low to 1.4 eV too high. These figures are from before hydrogen was tethered to the anions in the melt. The channel's gap, which the barrier for electrons subtracts, is unchecked, as are the density, the permittivity and the bonds.", "properties": {}}, "caveats": ["The barriers rest on the dipoles of the film's faces, which the potential and the assumed amount of hydrogen set, and the standard errors leave that out. The potential feels no long-range field, and nothing keeps a film unpolarised. So a stack's barriers are for the film's middle, between faces whose own can differ by 2 eV. An insulator that is grown on a sheet may meet it quite differently, and its screening of the sheet's gap isn't included.", "A stack has a gap if r²SCAN gives it over 0.3 eV at its one k-point. The others are averaged in, and the mean is unsound if they are the majority.", "By our own rule, a cell is partly crystallised if its cations' strongest Bragg peak is over half a perfect crystal's. Glassy ones have 0.15 to 0.4 of it, and some lie between.", "The hybrid's gaps of these glasses can miss those of real films by about 2 eV either way. Silica's is 9.9 eV against a measured 8.9 (Afanas'ev and Stesmans, 2000).", "The quick quench leaves defects in some films, such as molecules of water, or silicon with under four anions."], "against_photoemission": "This very pair wasn't compared. In the check's HfO₂ on multilayer MoS₂, the barrier for holes is 0.19 eV above the median of 2 series of measurements (whose values span 0.2 eV). This design may miss by another amount.", "this_stack": {"electron_barrier_ev": 1.775, "hole_barrier_ev": 1.73, "r2scan_gap_at_one_k_point_ev": 2.093}, "mean_of_all_stacks": {"electron_barrier_ev": 1.716, "hole_barrier_ev": 1.788, "percent_with_a_gap": 100.0}, "partly_crystallised": false, "strongest_bragg_peak_of_the_cations": 0.491, "closest_pair_across_without_hydrogen": {"atoms": "S–Hf", "angstrom": 2.89}, "hydrogens_on_no_anion": 0, "quench_ps": 13.8, "structure_from_learned_potential": {"lattice_angstrom": [[11.0, 0.0, 0.0], [-5.5, 9.526, 0.0], [0.0, 0.0, 21.947]], "sites_fractional": [["Mo", 0.1621, 0.7011, 0.0585], ["S", 0.831, 0.3693, 0.9895], ["S", 0.8309, 0.3691, 0.1299], ["Mo", 0.329, 0.0347, 0.0579], ["S", 0.995, 0.7009, 0.988], ["S", 0.9969, 0.7028, 0.13], ["Mo", 0.1629, 0.2035, 0.0593], ["S", 0.8261, 0.8649, 0.9887], ["S", 0.8305, 0.8693, 0.1305], ["Mo", 0.3299, 0.5355, 0.0596], ["S", 0.9972, 0.202, 0.9877], ["S", 0.9966, 0.2015, 0.1301], ["Mo", 0.4958, 0.8678, 0.0588], ["S", 0.1638, 0.5349, 0.9882], ["S", 0.1633, 0.5361, 0.13], ["Mo", 0.4958, 0.3685, 0.0601], ["S", 0.1605, 0.0371, 0.9881], ["S", 0.1626, 0.0359, 0.1289], ["Mo", 0.6619, 0.7016, 0.0607], ["S", 0.3305, 0.3697, 0.989], ["S", 0.3289, 0.3687, 0.1307], ["Mo", 0.8309, 0.0345, 0.0586], ["S", 0.4967, 0.7011, 0.9886], ["S", 0.4954, 0.7025, 0.1309], ["Mo", 0.6632, 0.2024, 0.0592], ["S", 0.3293, 0.8676, 0.9875], ["S", 0.3274, 0.868, 0.1285], ["Mo", 0.8295, 0.536, 0.0597], ["S", 0.497, 0.2031, 0.9883], ["S", 0.4948, 0.1997, 0.1299], ["Mo", 0.9944, 0.8675, 0.0587], ["S", 0.6618, 0.5368, 0.9902], ["S", 0.6629, 0.5351, 0.1314], ["Mo", 0.998, 0.3685, 0.0593], ["S", 0.6631, 0.0363, 0.9885], ["S", 0.6658, 0.0367, 0.1283], ["Ti", 0.907, 0.8546, 0.7695], ["O", 0.0671, 0.1327, 0.3094], ["Hf", 0.6167, 0.2048, 0.7058], ["Hf", 0.9551, 0.5571, 0.562], ["Hf", 0.9515, 0.7999, 0.4619], ["O", 0.3467, 0.5482, 0.6944], ["O", 0.2711, 0.0097, 0.8643], ["O", 0.1892, 0.8044, 0.7335], ["O", 0.8309, 0.1987, 0.5958], ["Hf", 0.3103, 0.0561, 0.5065], ["O", 0.4079, 0.8407, 0.8024], ["Hf", 0.6595, 0.4096, 0.4638], ["O", 0.5391, 0.0893, 0.3441], ["O", 0.7904, 0.4239, 0.7469], ["O", 0.5357, 0.4442, 0.7675], ["O", 0.0716, 0.7435, 0.6191], ["O", 0.7794, 0.6291, 0.4222], ["O", 0.0398, 0.6675, 0.478], ["O", 0.7043, 0.4228, 0.8772], ["O", 0.35, 0.9285, 0.4507], ["O", 0.8699, 0.8003, 0.2945], ["Hf", 0.7738, 0.9839, 0.4666], ["O", 0.6954, 0.9539, 0.8575], ["Hf", 0.2851, 0.6748, 0.7449], ["O", 0.683, 0.2629, 0.2631], ["O", 0.3145, 0.8182, 0.3303], ["Ti", 0.3383, 0.3242, 0.4586], ["Hf", 0.9561, 0.8628, 0.6008], ["O", 0.5908, 0.8364, 0.7163], ["O", 0.489, 0.3453, 0.4045], ["Hf", 0.3422, 0.3725, 0.6046], ["O", 0.3503, 0.7677, 0.6633], ["Hf", 0.9438, 0.3331, 0.7652], ["O", 0.6179, 0.4733, 0.29], ["O", 0.8961, 0.7697, 0.6889], ["O", 0.948, 0.969, 0.4076], ["O", 0.2706, 0.4097, 0.5186], ["O", 0.2492, 0.1421, 0.4415], ["O", 0.5239, 0.557, 0.6163], ["O", 0.6909, 0.8211, 0.6159], ["O", 0.4502, 0.7139, 0.5671], ["O", 0.9157, 0.2698, 0.3118], ["Hf", 0.3626, 0.9934, 0.7905], ["O", 0.7178, 0.7265, 0.801], ["O", 0.2107, 0.3478, 0.4077], ["O", 0.3383, 0.2286, 0.5521], ["Ti", 0.9317, 0.4208, 0.3547], ["Hf", 0.577, 0.7927, 0.8038], ["O", 0.5944, 0.7907, 0.4694], ["O", 0.6137, 0.2918, 0.6247], ["O", 0.5513, 0.152, 0.7944], ["Hf", 0.15, 0.0874, 0.8549], ["Ti", 0.3766, 0.9783, 0.292], ["O", 0.3966, 0.0658, 0.7024], ["Hf", 0.4519, 0.8529, 0.5062], ["O", 0.9329, 0.4876, 0.6464], ["Hf", 0.5414, 0.2824, 0.3266], ["O", 0.7426, 0.3835, 0.3819], ["O", 0.168, 0.8967, 0.2605], ["O", 0.7265, 0.9507, 0.2603], ["Hf", 0.2715, 0.9047, 0.6476], ["O", 0.776, 0.0612, 0.3837], ["Ti", 0.6536, 0.2025, 0.5669], ["O", 0.3506, 0.1329, 0.3001], ["O", 0.135, 0.2947, 0.6245], ["O", 0.0946, 0.2852, 0.7507], ["O", 0.7846, 0.1736, 0.722], ["O", 0.0817, 0.5414, 0.7558], ["O", 0.0822, 0.8401, 0.3877], ["O", 0.6447, 0.0326, 0.5126], ["O", 0.8997, 0.2969, 0.8508], ["Ti", 0.4896, 0.704, 0.6477], ["O", 0.5421, 0.487, 0.5004], ["Hf", 0.7091, 0.0986, 0.3017], ["O", 0.9444, 0.0471, 0.618], ["Hf", 0.6318, 0.6819, 0.5384], ["Hf", 0.7228, 0.5256, 0.8023], ["O", 0.0507, 0.4375, 0.5408], ["Hf", 0.0528, 0.9519, 0.3209], ["Hf", 0.3433, 0.4072, 0.7657], ["O", 0.9594, 0.3357, 0.4242], ["O", 0.311, 0.279, 0.6909], ["Hf", 0.0954, 0.1334, 0.691], ["Hf", 0.7906, 0.608, 0.329], ["O", 0.8817, 0.9906, 0.729], ["Ti", 0.9985, 0.2503, 0.5649], ["O", 0.7834, 0.3861, 0.5267], ["O", 0.1146, 0.0171, 0.7686], ["O", 0.937, 0.9525, 0.8551], ["Hf", 0.1568, 0.469, 0.4602], ["O", 0.5134, 0.982, 0.2387], ["Hf", 0.7551, 0.0115, 0.6597], ["O", 0.0976, 0.9246, 0.5267], ["O", 0.3673, 0.9433, 0.5664], ["O", 0.5997, 0.0573, 0.6398], ["Hf", 0.2013, 0.7505, 0.406], ["O", 0.3934, 0.603, 0.8055], ["O", 0.5378, 0.2061, 0.5012], ["O", 0.1214, 0.5518, 0.3762], ["O", 0.9339, 0.5635, 0.3056], ["O", 0.1455, 0.9997, 0.6447], ["O", 0.8339, 0.6612, 0.5533], ["O", 0.833, 0.8623, 0.5165], ["Hf", 0.9822, 0.6391, 0.7069], ["O", 0.271, 0.284, 0.8391], ["Hf", 0.0024, 0.1833, 0.3828], ["O", 0.2987, 0.6746, 0.4636], ["O", 0.9259, 0.6913, 0.7919], ["O", 0.9676, 0.1556, 0.4922], ["H", 0.1195, 0.7963, 0.2536], ["H", 0.5101, 0.8943, 0.23], ["H", 0.7743, 0.8995, 0.2703], ["H", 0.7444, 0.3371, 0.2359], ["H", 0.7039, 0.0456, 0.8593], ["H", 0.8535, 0.9613, 0.864], ["H", 0.6239, 0.33, 0.8816], ["H", 0.8463, 0.3312, 0.8725]]}, "structure_after_r2scan": {"lattice_angstrom": [[11.0, 0.0, 0.0], [-5.5, 9.526, 0.0], [0.0, 0.0, 21.947]], "sites_fractional": [["Mo", 0.1706, 0.7566, 0.0555], ["S", 0.8401, 0.4236, 0.9859], ["S", 0.8377, 0.4238, 0.1275], ["Mo", 0.338, 0.0901, 0.0551], ["S", 0.0038, 0.7562, 0.9841], ["S", 0.004, 0.7567, 0.1269], ["Mo", 0.1713, 0.2583, 0.0562], ["S", 0.8359, 0.9225, 0.9859], ["S", 0.839, 0.9236, 0.1276], ["Mo", 0.338, 0.5905, 0.0563], ["S", 0.0049, 0.2574, 0.9849], ["S", 0.0052, 0.2567, 0.128], ["Mo", 0.5052, 0.9242, 0.0561], ["S", 0.1711, 0.5895, 0.9848], ["S", 0.1717, 0.5913, 0.1276], ["Mo", 0.5043, 0.4233, 0.0561], ["S", 0.1695, 0.0916, 0.9844], ["S", 0.1711, 0.0899, 0.1264], ["Mo", 0.6712, 0.7567, 0.0568], ["S", 0.3384, 0.4248, 0.985], ["S", 0.3381, 0.4238, 0.1275], ["Mo", 0.8388, 0.0907, 0.0562], ["S", 0.505, 0.7569, 0.985], ["S", 0.5046, 0.7573, 0.1275], ["Mo", 0.6712, 0.2573, 0.0561], ["S", 0.339, 0.9227, 0.9847], ["S", 0.3365, 0.9237, 0.1261], ["Mo", 0.8378, 0.5903, 0.0559], ["S", 0.5045, 0.2568, 0.9847], ["S", 0.5034, 0.2558, 0.1272], ["Mo", 0.0034, 0.9225, 0.0556], ["S", 0.6709, 0.5907, 0.9849], ["S", 0.6713, 0.5895, 0.1276], ["Mo", 0.0054, 0.4235, 0.0568], ["S", 0.6721, 0.0914, 0.9849], ["S", 0.6731, 0.0917, 0.1268], ["Ti", 0.9092, 0.8505, 0.771], ["O", 0.0516, 0.103, 0.3114], ["Hf", 0.6125, 0.1975, 0.7072], ["Hf", 0.9587, 0.5335, 0.5676], ["Hf", 0.9488, 0.7709, 0.4661], ["O", 0.339, 0.5424, 0.6983], ["O", 0.2726, 0.0147, 0.8664], ["O", 0.1922, 0.8008, 0.7361], ["O", 0.8277, 0.1786, 0.598], ["Hf", 0.3084, 0.0245, 0.5019], ["O", 0.4121, 0.8412, 0.8064], ["Hf", 0.654, 0.3838, 0.4705], ["O", 0.5251, 0.0642, 0.3465], ["O", 0.7904, 0.4218, 0.746], ["O", 0.5439, 0.4474, 0.762], ["O", 0.0744, 0.7275, 0.6225], ["O", 0.7688, 0.6027, 0.4305], ["O", 0.0387, 0.6399, 0.4826], ["O", 0.6876, 0.4075, 0.8743], ["O", 0.3482, 0.8978, 0.4484], ["O", 0.8558, 0.7732, 0.2998], ["Hf", 0.7671, 0.9526, 0.4702], ["O", 0.7046, 0.9591, 0.8582], ["Hf", 0.2884, 0.6706, 0.751], ["O", 0.6744, 0.2411, 0.2671], ["O", 0.3032, 0.7941, 0.3281], ["Ti", 0.3173, 0.2801, 0.455], ["Hf", 0.9673, 0.8523, 0.6025], ["O", 0.5903, 0.8279, 0.7188], ["O", 0.4815, 0.3245, 0.4103], ["Hf", 0.3566, 0.3564, 0.5949], ["O", 0.3521, 0.7619, 0.6685], ["Hf", 0.9469, 0.3322, 0.755], ["O", 0.6097, 0.4516, 0.2957], ["O", 0.9017, 0.7638, 0.6899], ["O", 0.9383, 0.9403, 0.4108], ["O", 0.2778, 0.3943, 0.5132], ["O", 0.2403, 0.0993, 0.4328], ["O", 0.5218, 0.5451, 0.6222], ["O", 0.6766, 0.8098, 0.6152], ["O", 0.4231, 0.6846, 0.5714], ["O", 0.9001, 0.2398, 0.3152], ["Hf", 0.3587, 0.9881, 0.7925], ["O", 0.7222, 0.7249, 0.8029], ["O", 0.189, 0.3092, 0.4078], ["O", 0.326, 0.2009, 0.5396], ["Ti", 0.92, 0.3942, 0.3577], ["Hf", 0.5821, 0.7941, 0.8064], ["O", 0.5943, 0.7579, 0.4772], ["O", 0.6057, 0.2752, 0.6246], ["O", 0.5466, 0.1522, 0.7963], ["Hf", 0.153, 0.0918, 0.8528], ["Ti", 0.3673, 0.9583, 0.2914], ["O", 0.3971, 0.056, 0.7037], ["Hf", 0.4458, 0.8201, 0.5073], ["O", 0.9526, 0.4697, 0.6545], ["Hf", 0.5331, 0.2602, 0.33], ["O", 0.7336, 0.3616, 0.3862], ["O", 0.1562, 0.8756, 0.2639], ["O", 0.7129, 0.9249, 0.2618], ["Hf", 0.2772, 0.894, 0.6485], ["O", 0.759, 0.0275, 0.3869], ["Ti", 0.6488, 0.1767, 0.5702], ["O", 0.3487, 0.1178, 0.2971], ["O", 0.1484, 0.2749, 0.6157], ["O", 0.0921, 0.2777, 0.7418], ["O", 0.7763, 0.1621, 0.7215], ["O", 0.0854, 0.5412, 0.764], ["O", 0.0676, 0.8028, 0.3896], ["O", 0.639, 0.0019, 0.5154], ["O", 0.8996, 0.2828, 0.8407], ["Ti", 0.4817, 0.6911, 0.6492], ["O", 0.5458, 0.4579, 0.517], ["Hf", 0.6951, 0.0707, 0.3053], ["O", 0.944, 0.032, 0.6196], ["Hf", 0.6442, 0.6592, 0.5464], ["Hf", 0.7242, 0.5237, 0.802], ["O", 0.0494, 0.4121, 0.5423], ["Hf", 0.0383, 0.9237, 0.3257], ["Hf", 0.3519, 0.4069, 0.7612], ["O", 0.947, 0.3106, 0.4268], ["O", 0.32, 0.2765, 0.6869], ["Hf", 0.1052, 0.1279, 0.6885], ["Hf", 0.7811, 0.5832, 0.3361], ["O", 0.8814, 0.9812, 0.7296], ["Ti", 0.9946, 0.223, 0.5654], ["O", 0.7826, 0.3681, 0.532], ["O", 0.1218, 0.0152, 0.7674], ["O", 0.942, 0.9528, 0.8549], ["Hf", 0.1506, 0.4428, 0.4607], ["O", 0.5075, 0.9641, 0.2396], ["Hf", 0.7528, 0.9985, 0.6615], ["O", 0.101, 0.9008, 0.5267], ["O", 0.3617, 0.9174, 0.565], ["O", 0.5926, 0.0429, 0.6401], ["Hf", 0.1959, 0.7218, 0.4044], ["O", 0.4031, 0.6022, 0.8073], ["O", 0.5371, 0.1776, 0.5029], ["O", 0.113, 0.5219, 0.3763], ["O", 0.9238, 0.5402, 0.3103], ["O", 0.1551, 0.9927, 0.6426], ["O", 0.838, 0.6429, 0.5601], ["O", 0.8398, 0.8443, 0.5222], ["Hf", 0.9886, 0.6342, 0.7107], ["O", 0.271, 0.287, 0.8351], ["Hf", 0.9853, 0.1543, 0.3837], ["O", 0.2979, 0.6469, 0.4597], ["O", 0.9293, 0.6875, 0.7932], ["O", 0.9617, 0.1312, 0.4928], ["H", 0.1101, 0.7746, 0.2583], ["H", 0.5081, 0.8806, 0.2261], ["H", 0.7595, 0.8728, 0.2725], ["H", 0.7399, 0.3191, 0.2425], ["H", 0.731, 0.0573, 0.856], ["H", 0.857, 0.9599, 0.8635], ["H", 0.6256, 0.3084, 0.865], ["H", 0.8593, 0.3256, 0.8658]]}, "definitions": "The barrier for holes is the channel's valence edge less the insulator's, and that for electrons is the insulator's conduction edge less the channel's. By our own rule, the glass's valence edge passes over one filled level for every 20 anions, which in oxides usually puts it 0.2 to 0.7 eV under the highest, and with nitrogen can put it further. Its conduction edge passes over up to as many empty levels that are spread over fewer than ten atoms.", "run_times": ["r²SCAN and HSE06 on the channel in our DFT code, 2 runs (3 to 12 atoms): 8 to 30 s each on 16 vCPUs (AMD EPYC, Intel Xeon).", "melt, quench and vibrations of the glass with PET-MAD, 6 runs (105 atoms): 1,038 to 2,885 s each on 4 vCPUs (AMD EPYC, Intel Xeon).", "r²SCAN relaxation of the glass in our DFT code, 6 runs (105 atoms): 262 to 854 s each on 16 vCPUs (AMD EPYC, Intel Xeon).", "levels of the glass in our DFT code, once with HSE06 and twice with dielectric-dependent PBE0, 6 runs (105 atoms): 416 to 771 s each on 16 vCPUs (AMD EPYC, Intel Xeon).", "melt and quench of the film with PET-MAD, 16 runs (117 atoms): 1,261 to 2,644 s each on 4 vCPUs (AMD EPYC).", "relaxation of the sheet on the film with PET-MAD and D3, 16 runs (153 atoms): 411 to 846 s each on 4 vCPUs (AMD EPYC).", "r²SCAN+rVV10 relaxation of the stack in our DFT code, 16 runs (153 atoms): 72 to 217 s each on 16 vCPUs (AMD EPYC, Intel Xeon)."]}